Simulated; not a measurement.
{"formula": "UH4C8O6", "space_group": "P-1", "property": "phonon spectrum", "method": {"name": "harmonic phonons by finite displacements in r²SCAN+rVV10", "program": "The DFT code for the forces and phonopy 4.13 for the interpolation, with our own scripts for the force constants and sums", "known_error": "In our tests of r²SCAN on insulators without moments, the highest optical frequency at Γ, without any longitudinal shift, was typically 1.3% from the measured one (91 crystals) and the entropy at 298 K 1.2% (62), with nine in ten within about 6 and 4%, but one soft polar mode was 30% too low."}, "notes": ["The force constants are from frozen waves at 8 distinct wavevectors, on a superlattice that is at least 10 Å across.", "The LO–TO splitting is from Born charges and ε∞ found by perturbation theory with r²SCAN.", "The sums over the modes are given whether or not the crystal survives to each temperature, and leave out anharmonicity and thermal expansion.", "An instability between the calculated wavevectors could be missed, as could a weak one to a uniform strain.", "The Debye temperature is that of a Debye spectrum with the same mean frequency, and can lie far from the usual one, which rests on the sound waves.", "Wavevectors q are in the reciprocal axes of the conventional cell.", "The vibrations are calculated without spin–orbit coupling, which can shift them with such heavy atoms.", "The remaining notes are on the crystal's structure and ground state.", "The gap in r²SCAN+rVV10 is typically 20 to 30% too narrow, by our tests.", "With spin–orbit coupling a gap in r²SCAN+rVV10 is usually too narrow, so it needn't be nearer the real one than the gap without."], "caution": "Some of these results are doubtful; see the notes after them.", "values": {"has_imaginary_modes": null, "highest_frequency_cm-1": 3205, "optical_frequencies_at_gamma_cm-1": [76, 88, 123, 124, 146, 152, 158, 180, 198, 224, 237, 254, 254, 263, 286, 325, 399, 422, 457, 513, 567, 586, 642, 698, 709, 742, 815, 825, 849, 872, 878, 903, 925, 1008, 1015, 1030, 1131, 1163, 1180, 1199, 1320, 1371, 1382, 1418, 1451, 1477, 1500, 1523, 1606, 1638, 3184, 3187, 3203, 3204], "frequencies_at_zone_boundary_cm-1": {"q = (0, 0, 1/2)": [18, 26, 66, 88, 88, 125, 129, 131, 148, 160, 172, 197, 232, 243, 248, 251, 264, 300, 319, 399, 422, 455, 525, 571, 584, 642, 695, 709, 743, 816, 826, 857, 870, 872, 903, 937, 1009, 1015, 1031, 1131, 1162, 1182, 1199, 1320, 1374, 1416, 1442, 1451, 1485, 1494, 1526, 1606, 1638, 3184, 3187, 3203, 3205], "q = (0, 1/2, 1/2)": [22, 46, 58, 58, 101, 116, 118, 140, 143, 160, 183, 196, 233, 240, 246, 252, 257, 298, 322, 400, 426, 456, 513, 566, 585, 641, 700, 709, 749, 816, 825, 855, 874, 886, 899, 942, 1008, 1016, 1029, 1130, 1163, 1181, 1205, 1320, 1374, 1385, 1419, 1450, 1478, 1505, 1523, 1605, 1638, 3185, 3186, 3203, 3204], "q = (0, 1/2, 0)": [42, 56, 59, 88, 99, 129, 132, 132, 140, 152, 174, 195, 234, 236, 244, 252, 266, 291, 324, 394, 426, 454, 523, 570, 583, 641, 695, 707, 752, 814, 828, 857, 872, 873, 900, 948, 1008, 1016, 1031, 1130, 1162, 1183, 1201, 1320, 1375, 1416, 1417, 1433, 1489, 1493, 1524, 1607, 1638, 3185, 3185, 3203, 3204], "q = (1/2, 0, 1/2)": [42, 49, 59, 76, 96, 106, 122, 129, 155, 156, 190, 197, 223, 236, 250, 254, 265, 303, 334, 390, 422, 456, 519, 566, 595, 642, 695, 713, 744, 817, 831, 853, 871, 878, 900, 924, 1012, 1012, 1031, 1130, 1165, 1180, 1196, 1321, 1378, 1386, 1418, 1434, 1515, 1524, 1563, 1622, 1639, 3184, 3186, 3203, 3205], "q = (1/2, 1/2, 1/2)": [45, 52, 62, 85, 95, 96, 114, 138, 150, 155, 180, 196, 230, 242, 243, 254, 261, 300, 320, 389, 426, 460, 514, 579, 586, 641, 700, 708, 750, 815, 825, 850, 871, 875, 898, 939, 1010, 1013, 1030, 1130, 1164, 1181, 1197, 1320, 1379, 1383, 1424, 1429, 1497, 1523, 1592, 1608, 1638, 3185, 3185, 3204, 3204], "q = (1/2, 1/2, 0)": [47, 51, 64, 72, 79, 100, 120, 131, 149, 154, 177, 204, 228, 242, 246, 252, 266, 289, 338, 391, 426, 456, 519, 565, 594, 642, 696, 707, 750, 815, 831, 848, 872, 874, 898, 938, 1010, 1013, 1030, 1130, 1164, 1180, 1198, 1321, 1377, 1386, 1419, 1429, 1506, 1524, 1568, 1626, 1640, 3185, 3185, 3204, 3204], "q = (1/2, 0, 0)": [51, 58, 77, 88, 93, 109, 119, 128, 150, 155, 187, 200, 228, 235, 249, 256, 279, 286, 323, 397, 422, 460, 514, 580, 588, 642, 700, 706, 747, 816, 828, 852, 873, 877, 900, 924, 1012, 1012, 1030, 1131, 1164, 1181, 1196, 1321, 1378, 1380, 1420, 1433, 1500, 1523, 1591, 1608, 1638, 3184, 3186, 3204, 3204]}, "dispersion_cm-1": {"(ζ, 0, 0)": {"ζ = 0": [0, 0, 0, 76, 88, 123, 124, 146, 153, 163, 180, 198, 225, 250, 254, 263, 266, 300, 325, 399, 422, 460, 513, 578, 586, 642, 698, 709, 750, 815, 827, 849, 872, 878, 904, 925, 1008, 1015, 1030, 1132, 1163, 1180, 1199, 1320, 1376, 1382, 1420, 1451, 1477, 1523, 1573, 1606, 1638, 3184, 3187, 3203, 3204], "ζ = 1/4*": [29, 39, 57, 75, 90, 114, 127, 137, 155, 161, 182, 196, 227, 241, 252, 259, 274, 293, 324, 398, 422, 460, 514, 579, 587, 642, 699, 708, 748, 815, 827, 851, 874, 876, 902, 925, 1009, 1014, 1030, 1131, 1164, 1181, 1197, 1321, 1377, 1381, 1420, 1441, 1490, 1523, 1582, 1607, 1638, 3184, 3186, 3203, 3204], "ζ = 1/2": [51, 58, 77, 88, 93, 109, 119, 128, 150, 155, 187, 200, 228, 235, 249, 256, 279, 286, 323, 397, 422, 460, 514, 580, 588, 642, 700, 706, 747, 816, 828, 852, 873, 877, 900, 924, 1012, 1012, 1030, 1131, 1164, 1181, 1196, 1321, 1378, 1380, 1420, 1433, 1500, 1523, 1591, 1608, 1638, 3184, 3186, 3204, 3204]}, "(0, ζ, 0)": {"ζ = 0": [0, 0, 0, 76, 88, 123, 124, 146, 154, 158, 180, 198, 227, 237, 254, 257, 263, 296, 325, 399, 422, 457, 517, 568, 586, 642, 698, 709, 750, 815, 825, 849, 872, 878, 903, 946, 1008, 1015, 1031, 1131, 1163, 1180, 1199, 1320, 1372, 1407, 1419, 1451, 1477, 1504, 1524, 1606, 1638, 3184, 3187, 3203, 3204], "ζ = 1/4*": [25, 36, 54, 72, 92, 124, 126, 144, 148, 154, 184, 190, 231, 238, 248, 255, 264, 294, 324, 396, 424, 455, 520, 569, 585, 641, 697, 708, 751, 815, 826, 853, 872, 876, 902, 947, 1008, 1016, 1031, 1131, 1163, 1181, 1200, 1320, 1374, 1410, 1418, 1443, 1482, 1500, 1524, 1607, 1638, 3184, 3186, 3203, 3204], "ζ = 1/2": [42, 56, 59, 88, 99, 129, 132, 132, 140, 152, 174, 195, 234, 236, 244, 252, 266, 291, 324, 394, 426, 454, 523, 570, 583, 641, 695, 707, 752, 814, 828, 857, 872, 873, 900, 948, 1008, 1016, 1031, 1130, 1162, 1183, 1201, 1320, 1375, 1416, 1417, 1433, 1489, 1493, 1524, 1607, 1638, 3185, 3185, 3203, 3204]}, "(0, 0, ζ)": {"ζ = 0": [0, 0, 0, 76, 89, 123, 124, 146, 152, 158, 180, 198, 224, 239, 254, 257, 263, 300, 325, 399, 422, 457, 521, 567, 586, 642, 698, 709, 743, 815, 826, 849, 872, 878, 903, 937, 1008, 1015, 1031, 1131, 1163, 1181, 1199, 1320, 1374, 1417, 1442, 1451, 1477, 1502, 1526, 1606, 1638, 3184, 3187, 3203, 3204], "ζ = 1/4*": [12, 16, 57, 72, 89, 121, 129, 141, 149, 157, 183, 192, 230, 240, 250, 255, 263, 300, 322, 399, 422, 456, 523, 569, 585, 642, 697, 709, 743, 816, 826, 852, 872, 875, 903, 937, 1008, 1015, 1031, 1131, 1163, 1181, 1199, 1320, 1374, 1416, 1442, 1451, 1480, 1499, 1526, 1606, 1638, 3184, 3187, 3203, 3205], "ζ = 1/2": [18, 26, 66, 88, 88, 125, 129, 131, 148, 160, 172, 197, 232, 243, 248, 251, 264, 300, 319, 399, 422, 455, 525, 571, 584, 642, 695, 709, 743, 816, 826, 857, 870, 872, 903, 937, 1009, 1015, 1031, 1131, 1162, 1182, 1199, 1320, 1374, 1416, 1442, 1451, 1485, 1494, 1526, 1606, 1638, 3184, 3187, 3203, 3205]}}, "density_of_states": {"bin_width_cm-1": 200, "percent_of_modes": [21, 14, 9, 7, 12, 12, 5, 9, 4, 0, 0, 0, 0, 0, 0, 4, 4]}, "mean_frequency_cm-1": 883, "mean_frequency_by_element_cm-1": {"U": 138, "H": 1668, "C": 893, "O": 470}, "debye_temperature_of_the_mean_frequency_K": 1693, "widest_gap_cm-1": 1544, "branch_groups": [{"branches": 10, "range_cm-1": [0, 164], "kinetic_energy_percent": {"O": 41, "C": 32, "U": 24}}, {"branches": 2, "range_cm-1": [172, 204], "kinetic_energy_percent": {"O": 80, "C": 18}}, {"branches": 7, "range_cm-1": [223, 338], "kinetic_energy_percent": {"O": 67, "C": 25}}, {"branches": 1, "range_cm-1": [386, 402], "kinetic_energy_percent": {"O": 73, "C": 23}}, {"branches": 1, "range_cm-1": [422, 426], "kinetic_energy_percent": {"C": 72, "H": 28}}, {"branches": 1, "range_cm-1": [454, 460], "kinetic_energy_percent": {"C": 70, "O": 15, "H": 14}}, {"branches": 1, "range_cm-1": [513, 525], "kinetic_energy_percent": {"O": 58, "C": 37}}, {"branches": 2, "range_cm-1": [564, 596], "kinetic_energy_percent": {"O": 57, "C": 37}}, {"branches": 1, "range_cm-1": [641, 642], "kinetic_energy_percent": {"C": 92}}, {"branches": 2, "range_cm-1": [695, 713], "kinetic_energy_percent": {"C": 70, "O": 23}}, {"branches": 1, "range_cm-1": [742, 756], "kinetic_energy_percent": {"C": 61, "H": 27, "O": 12}}, {"branches": 1, "range_cm-1": [814, 817], "kinetic_energy_percent": {"C": 83}}, {"branches": 1, "range_cm-1": [824, 831], "kinetic_energy_percent": {"O": 56, "C": 40}}, {"branches": 1, "range_cm-1": [848, 860], "kinetic_energy_percent": {"O": 91}}, {"branches": 2, "range_cm-1": [870, 886], "kinetic_energy_percent": {"H": 42, "C": 38, "O": 20}}, {"branches": 1, "range_cm-1": [898, 904], "kinetic_energy_percent": {"C": 49, "H": 48}}, {"branches": 1, "range_cm-1": [924, 964], "kinetic_energy_percent": {"O": 86, "U": 12}}, {"branches": 2, "range_cm-1": [1008, 1016], "kinetic_energy_percent": {"H": 74, "C": 26}}, {"branches": 1, "range_cm-1": [1029, 1032], "kinetic_energy_percent": {"C": 68, "H": 31}}, {"branches": 1, "range_cm-1": [1130, 1132], "kinetic_energy_percent": {"H": 75, "C": 24}}, {"branches": 1, "range_cm-1": [1162, 1165], "kinetic_energy_percent": {"C": 57, "H": 26, "O": 18}}, {"branches": 1, "range_cm-1": [1179, 1183], "kinetic_energy_percent": {"C": 52, "H": 28, "O": 21}}, {"branches": 1, "range_cm-1": [1196, 1205], "kinetic_energy_percent": {"H": 65, "C": 29}}, {"branches": 1, "range_cm-1": [1320, 1322], "kinetic_energy_percent": {"H": 76, "C": 24}}, {"branches": 4, "range_cm-1": [1371, 1460], "kinetic_energy_percent": {"C": 76, "O": 16}}, {"branches": 3, "range_cm-1": [1475, 1597], "kinetic_energy_percent": {"C": 71, "O": 16, "H": 13}}, {"branches": 1, "range_cm-1": [1605, 1626], "kinetic_energy_percent": {"C": 91}}, {"branches": 1, "range_cm-1": [1638, 1640], "kinetic_energy_percent": {"C": 90}}, {"branches": 2, "range_cm-1": [3184, 3187], "kinetic_energy_percent": {"H": 92}}, {"branches": 2, "range_cm-1": [3203, 3205], "kinetic_energy_percent": {"H": 92}}], "zero_point_energy_meV_per_atom": 164.2, "vibrational_free_energy_meV_per_atom": {"50 K": 164, "100 K": 162, "200 K": 155, "298 K": 144, "600 K": 85, "1000 K": -34}, "vibrational_entropy_J_per_K_mol_atoms": {"50 K": 1.7, "100 K": 4.4, "200 K": 9.3, "298 K": 13.3, "600 K": 23.6, "1000 K": 33.5}, "isochoric_heat_capacity_J_per_K_mol_atoms": {"50 K": 2.6, "100 K": 5.3, "200 K": 8.9, "298 K": 11.6, "600 K": 17.6, "1000 K": 21.0}, "isochoric_specific_heat_at_298_K_J_per_g_K": 0.51, "mean_on_site_force_constant_N_per_m": {"U": 773, "H": 231, "C": 801, "O": 354}, "rms_displacement_along_one_axis_at_298_K_Å": null, "rms_displacement_along_one_axis_at_0_K_Å": null, "rms_displacement_by_axis_at_298_K_Å": null}, "structure": {"cell": {"a": 5.04, "b": 5.535, "c": 8.326, "alpha": 90.61, "beta": 86.69, "gamma": 69.89}, "sites": [["U", "1a", 0, 0, 0], ["H", "2i", 0.2189, 0.2105, 0.4947], ["H", "2i", 0.285, 0.4395, 0.2493], ["C", "2i", 0.3413, 0.3374, 0.4958], ["C", "2i", 0.3772, 0.4661, 0.3594], ["C", "2i", 0.4235, 0.237, 0.7838], ["C", "2i", 0.4642, 0.371, 0.6366], ["O", "2i", 0.0092, 0.7335, 0.8762], ["O", "2i", 0.238, 0.1309, 0.789], ["O", "2i", 0.4226, 0.7674, 0.1]], "relaxed_in": "r²SCAN+rVV10", "starting_structure": "a measured one from the Crystallography Open Database"}, "ground_state": {"method": "r²SCAN+rVV10", "program": "dft", "energy_above_hull_meV_per_atom": 165, "magnetic_order": "none"}, "notes_on_the_results": {"notes": ["No mode is imaginary at the wavevectors that were calculated. Between them the interpolation dips to 24i cm⁻¹ in a few modes, which is probably its own error. Calculated directly at q = (0, 1/4, 1/4), where it gave 21i, the lowest mode is 15 cm⁻¹.", "The optical frequencies at Γ are without the shift of the longitudinal modes, which takes none above the highest.", "The zone's boundary is listed only where a wave doubles the cell. The softest mode there has 66% of its kinetic energy on U and 26% on O.", "The displacements are unsettled and may be far off, and the sums at 50 to 200 K are less sure than the rest, since they rest on the longest waves, which the interpolation makes too soft.", "A mode at Γ or on the zone's boundary is too soft, beside the calculation's noise, to be sure of its frequency or that it's real.", "The dispersion's lines are in the reciprocal axes of the conventional cell, and run from Γ up to the wave that doubles the primitive cell. A point with * is interpolated, which is least sure for the lowest branches, and can make a real mode imaginary. At ζ = 0 the longitudinal modes have their shift for that direction. Here the interpolation may well make the lowest modes too soft."]}, "run_times": {"this_property": ["r²SCAN+rVV10 single point, 301 runs: from 8 s (19 atoms, 144 k-points) to 44 s (76 atoms, 30 k-points) on 16 vCPUs (AMD EPYC), summing to 1.8 h.", "r²SCAN DFPT permittivity and Born charges with their ground state (19 atoms, 80 k-points, 320-point k-mesh for the field's response in a reduced basis, 600-point k-mesh for the sum of the electric susceptibility): 3.7 min on 16 vCPUs (AMD EPYC).", "phonopy, phonon spectrum and thermal properties from given force constants (19 atoms): 11 s on 4 vCPUs (AMD EPYC).", "phonopy, phonon density of states from given force constants (19 atoms): 5 s on 4 vCPUs (AMD EPYC).", "phonopy, phonon dispersion from given force constants (19 atoms): 2 s on 4 vCPUs (AMD EPYC).", "Together these used 30 vCPU-hours."]}}